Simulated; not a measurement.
{"formula": "LiBa3TcO6", "space_group": "C2/c", "property": "electric field gradients and quadrupole couplings", "method": {"name": "r²SCAN", "program": "dft", "known_error": "In our tests on 74 crystals, none a known magnet or with a U, 83 quadrupole couplings lay typically 10% from the measured ones, but small ones can be far off, and in four salts with nearly degenerate d orbitals Fe's Mössbauer splittings were mostly 1.6 to 3 times too large."}, "notes": ["The gradients are for atoms at rest. Vzz is the tensor's principal value of largest size. A coupling is the size of eQVzz/h, for the isotope's tabulated quadrupole moment Q (Stone, IAEA, INDC(NDS)-0833, 2021). A site's number counts its element's sites in the structure's order.", "The gradients are those of the magnetic state, whose order, uneven filling of the orbitals or slight distortion can give a site a gradient or an asymmetry that the structure's symmetry forbids. Where it makes a site's atoms differ, the largest is given. An NQR line leaves out the hyperfine field of that order, which would split it.", "The remaining notes are on the crystal's structure and ground state.", "r²SCAN can choose the wrong magnetic order, or give one to a crystal that really has none."], "caution": "The crystal's structure or ground state is in some doubt; see the notes after the results.", "structure": {"cell": {"a": 9.764, "b": 10.202, "c": 6.924, "beta": 95.08}, "sites": [["Li", "4e", 0, 0.7392, 0.25], ["Ba", "4e", 0, 0.1074, 0.25], ["Ba", "8f", 0.1742, 0.4289, 0.3917], ["Tc", "4c", 0.25, 0.25, 0], ["O", "8f", 0.067, 0.3399, 0.0325], ["O", "8f", 0.1428, 0.0951, 0.9136], ["O", "8f", 0.2347, 0.3136, 0.7334]], "relaxed_in": "r²SCAN", "starting_structure": "a guess, made by putting other elements into another crystal's structure, and relaxing or resizing it with learned potentials"}, "values": {"sites": {"Li": {"Vzz_1e21_V_per_m2": -0.187, "asymmetry": 0.17, "Vzz_axis": "at 24° to its shortest bond (to O)", "isotope": "7Li", "quadrupole_coupling_size_MHz": 0.181, "highest_NQR_line_MHz": 0.091}, "Ba1": {"Vzz_1e21_V_per_m2": 12.4, "asymmetry": 0.72, "isotope": "137Ba", "quadrupole_coupling_size_MHz": 70.5, "highest_NQR_line_MHz": 38.2}, "Ba2": {"Vzz_1e21_V_per_m2": 12.0, "asymmetry": 0.79, "isotope": "137Ba", "quadrupole_coupling_size_MHz": 68.5, "highest_NQR_line_MHz": 37.6}, "Tc": {"Vzz_1e21_V_per_m2": -8.9, "asymmetry": 0.27, "isotope": "99Tc", "quadrupole_coupling_size_MHz": 27.8, "highest_NQR_line_MHz": 4.6}, "O1": {"Vzz_1e21_V_per_m2": 4.49, "asymmetry": 0.08, "isotope": "17O", "quadrupole_coupling_size_MHz": 2.78, "highest_NQR_line_MHz": 0.833}, "O2": {"Vzz_1e21_V_per_m2": -3.24, "asymmetry": 0.59, "isotope": "17O", "quadrupole_coupling_size_MHz": 2.0, "highest_NQR_line_MHz": 0.567}, "O3": {"Vzz_1e21_V_per_m2": -3.3, "asymmetry": 0.46, "isotope": "17O", "quadrupole_coupling_size_MHz": 2.04, "highest_NQR_line_MHz": 0.59}}}, "ground_state": {"method": "r²SCAN", "program": "dft", "energy_above_hull_meV_per_atom": 4, "magnetic_order": "ferromagnetic", "kind_of_order_is_decided_in_this_method": false}, "notes_on_the_results": {"notes": ["The remaining notes are on the crystal's structure and ground state.", "The crystal's relaxation began in space group R-3c with 22 atoms in the primitive cell, and didn't keep that symmetry.", "Without a U, the gap in r²SCAN of a compound with moments on an open d shell can be several times too narrow."]}, "run_times": {"this_property": ["r²SCAN single point with electric field gradients (44 atoms, 64 k-points, spin-polarised): 1.8 min on 16 vCPUs (AMD EPYC)."]}}